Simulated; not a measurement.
{"formula": "LiNbO3", "space_group": "R3c", "property": "a dopant's or impurity's charge states, levels and formation energy", "of": {"defect": "Ru on Li's site"}, "series": ["Guests on Li's site in LiNbO3 (R3c)", "Ru on Li's site in different crystals"], "results": {"r²SCAN": {"method": {"name": "r²SCAN supercell at one k-point, searched from several starting structures in PBEsol, corrected for its size, and set against HSE06's band edges", "program": "VASP 6.6.1 for the supercells and the alignment of the band edges, and our DFT code for the host's permittivities, gap in HSE06 and competing phases, with our own scripts for the search, the relaxations and the size correction", "known_error": "As it's run here, against 33 measured levels of 4d and 5d metals on a site (21 in Si or Ge), this method was 0.18 eV off on average, or 14% of the gap (35% at worst), and mostly too high, where guessing mid-gap is 26% off. Any that it didn't find in the gap (5) count as at its edge. That passed our mark. The tests of the method as it's run here weren't blind: the calculation, and our rules for which values count, were refined after results on those cases had been seen, though nothing was fitted to them. Formation energies were checked only for 8 interstitial 3d metals in Si, and were 0.43 eV (16%) from measured ones on average, and mostly too low.", "formation_energies": "They are VASP's, all lowered by 0.18 eV, which is our DFT code's difference from it on single points at a charge of +3, each with its own elements. That is because VASP's PAW files here are lighter. At a charge of +7 the shifted energy still lies about 0.19 eV above our DFT code's."}, "values": {"host_band_gap_in_HSE06_eV": 5.03, "stable_charges": [7, 6, 5, 4, 3, 2, 1, -1], "further_charges_may_be_stable": true, "transition_levels": [{"charges": "+7/+6", "above_valence_band_eV": 0.63, "below_conduction_band_eV": 4.4}, {"charges": "+6/+5", "above_valence_band_eV": 0.75, "below_conduction_band_eV": 4.28}, {"charges": "+5/+4", "above_valence_band_eV": 0.9, "below_conduction_band_eV": 4.13}, {"charges": "+4/+3", "above_valence_band_eV": 2.29, "below_conduction_band_eV": 2.74}, {"charges": "+3/+2", "above_valence_band_eV": 2.67, "below_conduction_band_eV": 2.36}, {"charges": "+2/+1", "above_valence_band_eV": 2.93, "below_conduction_band_eV": 2.1}, {"charges": "+1/-1", "above_valence_band_eV": 4.47, "below_conduction_band_eV": 0.56}], "formation_energy_with_fermi_level_at_valence_band_top_eV": {"+7": -12.54, "+6": -11.91, "+5": -11.15, "+4": -10.25, "+3": -7.96, "+2": -5.28, "+1": -2.35, "-1": 6.59}, "formation_energy_with_fermi_level_in_mid_gap_eV": -0.41, "growth_for_these_energies": {"favours_the_defect": "most", "chemical_potentials_from_elements_at_0_K_eV": {"Ru": 0.0, "Li": -2.89}, "in_equilibrium_with": ["elemental Ru", "solid RuO₂ from the Materials Project", "solid LiNb₃O₈ from the Materials Project"]}, "unpaired_electrons": {"+7": 0, "+6": 1, "+5": 2, "+4": 3, "+3": 2, "+2": 1, "+1": 0, "-1": 0}}, "bader_charges": {"method": "Bader's partition of r²SCAN's density in our DFT code, on VASP's structures and spins, in units of e. They are usually much smaller than formal charges.", "by_the_cell's_charge": {"+7": {"guest": 2.49, "atom_that_it_replaces": 0.91, "nearest_neighbours": [{"element": "O", "count": 6, "mean_charge": -0.96, "in_the_perfect_crystal": -1.26}]}, "+6": {"guest": 2.39, "atom_that_it_replaces": 0.91, "nearest_neighbours": [{"element": "O", "count": 6, "mean_charge": -1.01, "in_the_perfect_crystal": -1.26}]}, "+5": {"guest": 2.27, "atom_that_it_replaces": 0.91, "nearest_neighbours": [{"element": "O", "count": 6, "mean_charge": -1.08, "in_the_perfect_crystal": -1.26}]}, "+4": {"guest": 2.16, "atom_that_it_replaces": 0.91, "nearest_neighbours": [{"element": "O", "count": 6, "mean_charge": -1.14, "in_the_perfect_crystal": -1.26}]}, "+3": {"guest": 1.9, "atom_that_it_replaces": 0.91, "nearest_neighbours": [{"element": "O", "count": 6, "mean_charge": -1.18, "in_the_perfect_crystal": -1.26}]}, "+2": {"guest": 1.58, "atom_that_it_replaces": 0.91, "nearest_neighbours": [{"element": "O", "count": 6, "mean_charge": -1.2, "in_the_perfect_crystal": -1.26}]}, "+1": {"guest": 1.27, "atom_that_it_replaces": 0.91, "nearest_neighbours": [{"element": "O", "count": 6, "mean_charge": -1.22, "in_the_perfect_crystal": -1.26}]}, "−1": {"guest": 0.74, "atom_that_it_replaces": 0.91, "nearest_neighbours": [{"element": "Nb", "count": 1, "mean_charge": 2.59, "in_the_perfect_crystal": 2.87}, {"element": "O", "count": 5, "mean_charge": -1.23, "in_the_perfect_crystal": -1.26}]}}}, "second_code": {"method": "Our DFT code repeated the stable states in r²SCAN as single points on VASP's structures and spins, with its own PAW files and its own energies of the elements. It then searched each for a lower electronic state, with the spin free and the atoms held. The structures, the band edges, any change in a larger supercell and any hydrogen-like estimate are taken from the first calculation, so those aren't checked.", "levels_above_valence_band": {"(+7/+6)": {"VASP_eV": 0.63, "dft_eV": 0.69, "difference_as_percent_of_the_gap": 1.0}, "(+6/+5)": {"VASP_eV": 0.75, "dft_eV": 0.81, "difference_as_percent_of_the_gap": 1.2}, "(+5/+4)": {"VASP_eV": 0.9, "dft_eV": 0.96, "difference_as_percent_of_the_gap": 1.2}, "(+4/+3)": {"VASP_eV": 2.29, "dft_eV": 2.31, "difference_as_percent_of_the_gap": 0.4}, "(+3/+2)": {"VASP_eV": 2.67, "dft_eV": 2.73, "difference_as_percent_of_the_gap": 1.2}, "(+2/+1)": {"VASP_eV": 2.93, "dft_eV": 3.03, "difference_as_percent_of_the_gap": 2.0}}, "formation_energy_from_the_elements_in_mid_gap": {"VASP_eV": 2.67, "dft_eV": 2.48, "difference_as_percent": -6.9}, "search_by_charge": {"+7": "It found no state more than 0.05 eV lower.", "+6": "It found no state more than 0.05 eV lower.", "+5": "It found no state more than 0.05 eV lower.", "+4": "It found no state more than 0.05 eV lower.", "+3": "It found no state more than 0.05 eV lower.", "+2": "It found no state more than 0.05 eV lower.", "+1": "It found no state more than 0.05 eV lower.", "−1": "It found no state more than 0.05 eV lower."}}, "g0w0": {"method": "Our DFT code ran G₀W₀ from r²SCAN, without spin–orbit coupling, on the host's own cell, with a k-mesh of 3×3×3, and on the defect's closed shells, with the supercell's 80 sites and one k-point. A closed shell's quasiparticle gives the level with the atoms held, and our own code corrects that for the cell's size, taking its charge as a point. VASP's energy of the relaxation that follows is added where an electron leaves, and subtracted where one arrives. A level that takes several electrons at once is the mean of its steps. These levels weren't converged in the cell's size or checked against measurements, and a d or f level can depend strongly on the functional from which G₀W₀ starts.", "host's_gap_eV": 5.3, "levels": {"(+7/+6)": {"r²SCAN's_level_as_percent_of_HSE06's_gap": 13, "G₀W₀'s_level_above_its_valence_band_eV": 0.47, "as_percent_of_its_gap": 9, "steps": [{"from_charge": 7, "to_charge": 6, "G₀W₀'s_level_with_the_atoms_held_eV": 0.91, "r²SCAN's_relaxation_energy_eV": 0.43}]}, "(+2/+1)": {"r²SCAN's_level_as_percent_of_HSE06's_gap": 58, "G₀W₀'s_level_above_its_valence_band_eV": 3.06, "as_percent_of_its_gap": 58, "steps": [{"from_charge": 1, "to_charge": 2, "G₀W₀'s_level_with_the_atoms_held_eV": 2.05, "r²SCAN's_relaxation_energy_eV": 1.01}]}}}}, "HSE06": {"method": {"name": "HSE06 supercell at one k-point, with the atoms relaxed from where r²SCAN left them after a search in PBEsol, and also from where the other hybrid did, and corrected for its size", "program": "Our DFT code, after the semilocal runs in VASP 6.6.1, with our own scripts for the search, the relaxations and the size correction", "known_error": "As it's run here, against 33 measured levels of 4d and 5d metals on a site (21 in Si or Ge), this method was 0.12 eV off on average, or 10% of the gap (32% at worst), and mostly too high, where guessing mid-gap is 26% off. Any that it didn't find in the gap (6) count as at its edge. That passed our mark. The tests of the method as it's run here weren't blind: the calculation, and our rules for which values count, were refined after results on those cases had been seen, though nothing was fitted to them."}, "values": {"host_band_gap_eV": 5.13, "stable_charges": null, "transition_levels": [{"charges": "+7/+6", "above_valence_band_eV": 0.19, "below_conduction_band_eV": 4.94}, {"charges": "+6/+5", "above_valence_band_eV": 0.46, "below_conduction_band_eV": 4.67}, {"charges": "+5/+4", "above_valence_band_eV": 0.78, "below_conduction_band_eV": 4.35}, {"charges": "+4/+3", "below_conduction_band_eV": 3.09}, {"charges": "+3/+2", "above_valence_band_eV": 2.62, "below_conduction_band_eV": 2.51}, {"charges": "+2/+1", "above_valence_band_eV": 3.09}, {"charges": "+1/-1", "above_valence_band_eV": null, "below_conduction_band_eV": null}], "capture_of_a_carrier": {"charge_before": 2, "captures": "hole", "zero_phonon_line_eV": 2.62, "relaxation_energy_eV": 1.02, "mean_phonon_energy_meV": 70, "huang_rhys_factor": 14.6, "classical_barrier_to_nonradiative_capture_eV": 0.63, "emission_peak_if_radiative_eV": 1.6, "emission_width_at_300_K_eV": 0.67}}}, "DD-RSH-CAM": {"method": {"name": "DD-RSH-CAM supercell at one k-point, with the atoms relaxed from where r²SCAN left them after a search in PBEsol, and also from where the other hybrid did, and corrected for its size", "program": "Our DFT code, after the semilocal runs in VASP 6.6.1, with our own scripts for the search, the relaxations and the size correction", "known_error": "As it's run here, against 31 measured levels of 4d and 5d metals on a site (21 in Si or Ge), this method was 0.17 eV off on average, or 13% of the gap (32% at worst), and mostly too high, where guessing mid-gap is 25% off. Any that it didn't find in the gap (6) count as at its edge. That passed our mark. It gave no value for 2 more. The tests of the method as it's run here weren't blind: the calculation, and our rules for which values count, were refined after results on those cases had been seen, though nothing was fitted to them."}, "values": {"host_band_gap_eV": 6.19, "stable_charges": null, "transition_levels": [{"charges": "+7/+6", "above_valence_band_eV": 0.65, "below_conduction_band_eV": 5.55}, {"charges": "+6/+5", "above_valence_band_eV": 1.11, "below_conduction_band_eV": 5.08}, {"charges": "+5/+4", "above_valence_band_eV": 1.22, "below_conduction_band_eV": 4.97}, {"charges": "+4/+3", "above_valence_band_eV": 2.62, "below_conduction_band_eV": 3.57}, {"charges": "+3/+2", "above_valence_band_eV": 3.26, "below_conduction_band_eV": 2.94}, {"charges": "+2/+1", "above_valence_band_eV": 3.85, "below_conduction_band_eV": 2.34}, {"charges": "+1/-1", "above_valence_band_eV": null, "below_conduction_band_eV": null}], "capture_of_a_carrier": {"charge_before": 2, "captures": "hole", "zero_phonon_line_eV": 3.26, "relaxation_energy_eV": 1.09, "mean_phonon_energy_meV": 75, "huang_rhys_factor": 14.5, "classical_barrier_to_nonradiative_capture_eV": 1.08, "emission_peak_if_radiative_eV": 2.17, "emission_width_at_300_K_eV": 0.71}}}}, "formation_energy_from_the_elements_in_mid_gap": {"about": "The guest comes from its element at 0 K, and any atom that it replaces returns to its own, so no compound limits their chemical potentials. The Fermi level is in the middle of HSE06's gap, and each method has its own lowest charge there. The elements have r²SCAN's structures and magnetic orders in each method, but for weak moments and moves worth under 0.05 eV, and any change that r²SCAN found in a larger supercell is added in each. Unless it's noted otherwise, the r²SCAN and rev-vdW-DF2 values are VASP's, shifted by our DFT code's difference from it on single points in r²SCAN. The HSE06 value comes from the same code and supercells as its levels, with no dispersion forces. The rev-vdW-DF2 value comes from single points in VASP on r²SCAN's structures and spins, at each charge within 0.5 eV of the lowest in r²SCAN. HSE06's and rev-vdW-DF2's formation energies haven't been checked against measurements.", "r²SCAN": {"program": "VASP, shifted towards our DFT code", "charge": 3, "energy_eV": 2.48}, "HSE06": {"no_value": "It isn't settled in this method."}, "rev-vdW-DF2": {"program": "VASP, shifted towards our DFT code", "charge": 3, "energy_eV": 2.99}, "agreement": {"on_the_sign": "they agree", "spread_eV": 0.51, "spread_as_percent_of_the_mean_size": 19}}, "explaining_quantities": {"about": "These are for the first supercell, and the charges that came out stable, except those whose energy is only an estimate. Each functional relaxes from the last one's structure, and stops once it's predicted to gain under 8 meV more (16 in r²SCAN, after its first step), so distances may be a few hundredths of an Å off its own minimum, or still the last one's. One k-point can split bonds that should be equal, by as much as 6% for a soft centre in a narrow gap, and so a splitting of that size doesn't show a real distortion. A guest's move off its site may be false too. Orbitals are Kohn–Sham ones at the supercell's one k-point, which misses the band edges, and count from that functional's own valence-band top with no correction for the cell's charge, so they aren't transition levels. The nearest atoms needn't all be bonded.", "host_band_edges_on_r²SCAN's_structure_with_the_mean_potentials_aligned": {"r²SCAN": {"valence_band_top_eV": 0.0, "conduction_band_bottom_eV": 3.94}, "HSE06": {"valence_band_top_eV": -0.71, "conduction_band_bottom_eV": 4.32}}, "host_static_permittivity_in_r²SCAN_principal_values": [24.3, 39.6, 39.6], "r²SCAN": {"moments_and_shares": "within VASP's atomic spheres", "nearest_atoms_of_the_replaced_atom_Å": {"O": [2.23, 2.23, 2.23]}, "by_charge": {"+7": {"nearest_atoms_Å": {"O": [1.79, 1.79, 1.79, 1.95, 1.95, 1.96]}, "guest_off_its_site_Å": 0.14, "largest_move_of_a_host_atom_Å": 0.33, "the_cell's_moment_μB": 0, "highest_filled_orbital": {"eV": -0.05, "percent_on_the_guest": 0}, "lowest_empty_orbital": {"eV": 0.56, "percent_on_the_guest": 46}}, "+6": {"nearest_atoms_Å": {"O": [1.77, 1.84, 1.85, 1.95, 1.96, 2.01]}, "guest_off_its_site_Å": 0.14, "largest_move_of_a_host_atom_Å": 0.34, "the_cell's_moment_μB": 1, "moment_on_the_guest_μB": 0.7, "highest_filled_orbital": {"eV": 0.23, "percent_on_the_guest": 38}, "lowest_empty_orbital": {"eV": 0.57, "percent_on_the_guest": 46}}, "+5": {"nearest_atoms_Å": {"O": [1.84, 1.84, 1.92, 1.96, 2.0, 2.01]}, "guest_off_its_site_Å": 0.14, "largest_move_of_a_host_atom_Å": 0.26, "the_cell's_moment_μB": 2, "moment_on_the_guest_μB": 1.37, "highest_filled_orbital": {"eV": 0.27, "percent_on_the_guest": 38}, "lowest_empty_orbital": {"eV": 0.64, "percent_on_the_guest": 46}}, "+4": {"nearest_atoms_Å": {"O": [1.93, 1.93, 1.93, 1.99, 2.0, 2.0]}, "guest_off_its_site_Å": 0.17, "largest_move_of_a_host_atom_Å": 0.18, "the_cell's_moment_μB": 3, "moment_on_the_guest_μB": 2.07, "highest_filled_orbital": {"eV": 0.29, "percent_on_the_guest": 38}, "lowest_empty_orbital": {"eV": 2.01, "percent_on_the_guest": 68}}, "+3": {"nearest_atoms_Å": {"O": [1.97, 1.99, 2.0, 2.01]}, "guest_off_its_site_Å": 0.2, "largest_move_of_a_host_atom_Å": 0.17, "the_cell's_moment_μB": 2, "moment_on_the_guest_μB": 1.57, "highest_filled_orbital": {"eV": 1.73, "percent_on_the_guest": 67}, "lowest_empty_orbital": {"eV": 2.35, "percent_on_the_guest": 74}}, "+2": {"nearest_atoms_Å": {"O": [2.02, 2.09, 2.1]}, "guest_off_its_site_Å": 0.26, "largest_move_of_a_host_atom_Å": 0.15, "the_cell's_moment_μB": 1, "moment_on_the_guest_μB": 0.85, "highest_filled_orbital": {"eV": 1.86, "percent_on_the_guest": 72}, "lowest_empty_orbital": {"eV": 2.65, "percent_on_the_guest": 74}}, "+1": {"nearest_atoms_Å": {"O": [2.09, 2.09, 2.1, 2.1, 2.1, 2.1]}, "guest_off_its_site_Å": 0.33, "largest_move_of_a_host_atom_Å": 0.16, "the_cell's_moment_μB": 0, "highest_filled_orbital": {"eV": 1.84, "percent_on_the_guest": 72}, "lowest_empty_orbital": {"eV": 3.72, "percent_on_the_guest": 7}}, "-1": {"nearest_atoms_Å": {"O": [2.08, 2.14, 2.16, 2.29], "Nb": [2.43]}, "guest_off_its_site_Å": 1.65, "largest_move_of_a_host_atom_Å": 0.61, "the_cell's_moment_μB": 0, "highest_filled_orbital": {"eV": 2.49, "percent_on_the_guest": 53}, "lowest_empty_orbital": {"eV": 3.77, "percent_on_the_guest": 4}}}}, "HSE06": {"moments_and_shares": "Hirshfeld's and Voronoi's, in our DFT code", "nearest_atoms_of_the_replaced_atom_Å": {"O": [2.06, 2.06, 2.06, 2.24, 2.25, 2.25]}, "by_charge": {"+7": {"is_settled": false, "nearest_atoms_Å": {"O": [1.74, 1.74, 1.75, 1.91, 1.93, 1.98]}, "guest_off_its_site_Å": 0.18, "largest_move_of_a_host_atom_Å": 0.42, "the_cell's_moment_μB": 0, "highest_filled_orbital": {"eV": -0.02, "percent_on_the_guest": 0}, "lowest_empty_orbital": {"eV": 1.51, "percent_on_the_guest": 40}}, "+6": {"is_settled": false, "nearest_atoms_Å": {"O": [1.72, 1.8, 1.81, 1.94, 1.96]}, "guest_off_its_site_Å": 0.17, "largest_move_of_a_host_atom_Å": 0.4, "the_cell's_moment_μB": 1, "moment_on_the_guest_μB": 0.6, "highest_filled_orbital": {"eV": 0.04, "percent_on_the_guest": 19}, "lowest_empty_orbital": {"eV": 1.7, "percent_on_the_guest": 42}}, "+5": {"is_settled": false, "nearest_atoms_Å": {"O": [1.79, 1.81, 1.91, 1.94, 2.0]}, "guest_off_its_site_Å": 0.17, "largest_move_of_a_host_atom_Å": 0.34, "the_cell's_moment_μB": 2, "moment_on_the_guest_μB": 1.3, "highest_filled_orbital": {"eV": 0.16, "percent_on_the_guest": 24}, "lowest_empty_orbital": {"eV": 1.97, "percent_on_the_guest": 43}}, "+4": {"is_settled": false, "nearest_atoms_Å": {"O": [1.92, 1.92, 1.92, 1.97, 1.98, 1.98]}, "guest_off_its_site_Å": 0.19, "largest_move_of_a_host_atom_Å": 0.24, "the_cell's_moment_μB": 3, "moment_on_the_guest_μB": 2.05, "highest_filled_orbital": {"eV": 0.18, "percent_on_the_guest": 25}, "lowest_empty_orbital": {"eV": 3.24, "percent_on_the_guest": 60}}, "+3": {"is_settled": false, "nearest_atoms_Å": {"O": [1.94, 1.96, 1.99, 2.02, 2.02, 2.06]}, "guest_off_its_site_Å": 0.23, "largest_move_of_a_host_atom_Å": 0.21, "the_cell's_moment_μB": 2, "moment_on_the_guest_μB": 1.52, "highest_filled_orbital": {"eV": 1.37, "percent_on_the_guest": 59}, "lowest_empty_orbital": {"eV": 3.75, "percent_on_the_guest": 60}}, "+2": {"is_settled": false, "nearest_atoms_Å": {"O": [2.0, 2.02, 2.05, 2.06, 2.12]}, "guest_off_its_site_Å": 0.28, "largest_move_of_a_host_atom_Å": 0.15, "the_cell's_moment_μB": 1, "moment_on_the_guest_μB": 0.82, "highest_filled_orbital": {"eV": 1.84, "percent_on_the_guest": 64}, "lowest_empty_orbital": {"eV": 4.25, "percent_on_the_guest": 62}}, "+1": {"is_settled": false, "nearest_atoms_Å": {"O": [2.08, 2.08, 2.08, 2.12, 2.12, 2.13]}, "guest_off_its_site_Å": 0.35, "largest_move_of_a_host_atom_Å": 0.15, "the_cell's_moment_μB": 0, "highest_filled_orbital": {"eV": 2.05, "percent_on_the_guest": 67}, "lowest_empty_orbital": {"eV": 5.03, "percent_on_the_guest": 4}}, "-1": {"is_settled": false, "nearest_atoms_Å": {"O": [2.07, 2.14, 2.15, 2.35], "Nb": [2.39]}, "guest_off_its_site_Å": 1.61, "largest_move_of_a_host_atom_Å": 0.61, "the_cell's_moment_μB": 0, "highest_filled_orbital": {"eV": 2.87, "percent_on_the_guest": 48}, "lowest_empty_orbital": {"eV": 5.01, "percent_on_the_guest": 3}}}}, "DD-RSH-CAM": {"moments_and_shares": "Hirshfeld's and Voronoi's, in our DFT code", "nearest_atoms_of_the_replaced_atom_Å": {"O": [2.08, 2.08, 2.08, 2.25, 2.26, 2.26]}, "by_charge": {"+7": {"is_settled": false, "nearest_atoms_Å": {"O": [1.82, 1.85, 1.93, 1.94, 1.94, 1.96]}, "guest_off_its_site_Å": 0.33, "largest_move_of_a_host_atom_Å": 0.43, "the_cell's_moment_μB": 0, "moment_on_the_guest_μB": 1.7, "highest_filled_orbital": {"eV": -0.03, "percent_on_the_guest": 0}, "lowest_empty_orbital": {"eV": 3.3, "percent_on_the_guest": 7}}, "+6": {"is_settled": false, "nearest_atoms_Å": {"O": [1.84, 1.86, 1.88, 1.95, 1.96, 1.99]}, "guest_off_its_site_Å": 0.36, "largest_move_of_a_host_atom_Å": 0.35, "the_cell's_moment_μB": 1, "moment_on_the_guest_μB": 2.0, "highest_filled_orbital": {"eV": -0.02, "percent_on_the_guest": 1}, "lowest_empty_orbital": {"eV": 3.71, "percent_on_the_guest": 6}}, "+5": {"is_settled": false, "nearest_atoms_Å": {"O": [1.87, 1.88, 1.89, 1.95, 1.97, 1.97]}, "guest_off_its_site_Å": 0.29, "largest_move_of_a_host_atom_Å": 0.35, "the_cell's_moment_μB": 2, "moment_on_the_guest_μB": 2.09, "highest_filled_orbital": {"eV": 0.0, "percent_on_the_guest": 10}, "lowest_empty_orbital": {"eV": 3.74, "percent_on_the_guest": 6}}, "+4": {"is_settled": false, "nearest_atoms_Å": {"O": [1.91, 1.91, 1.91, 1.96, 1.96, 1.96]}, "guest_off_its_site_Å": 0.21, "largest_move_of_a_host_atom_Å": 0.26, "the_cell's_moment_μB": 3, "moment_on_the_guest_μB": 2.19, "highest_filled_orbital": {"eV": 0.0, "percent_on_the_guest": 14}, "lowest_empty_orbital": {"eV": 4.54, "percent_on_the_guest": 58}}, "+3": {"is_settled": false, "nearest_atoms_Å": {"O": [1.93, 1.94, 1.97, 2.01, 2.02, 2.06]}, "guest_off_its_site_Å": 0.24, "largest_move_of_a_host_atom_Å": 0.22, "the_cell's_moment_μB": 2, "moment_on_the_guest_μB": 1.6, "highest_filled_orbital": {"eV": 1.21, "percent_on_the_guest": 57}, "lowest_empty_orbital": {"eV": 5.07, "percent_on_the_guest": 59}}, "+2": {"is_settled": false, "nearest_atoms_Å": {"O": [2.0, 2.01, 2.05, 2.05, 2.07, 2.14]}, "guest_off_its_site_Å": 0.27, "largest_move_of_a_host_atom_Å": 0.14, "the_cell's_moment_μB": 1, "moment_on_the_guest_μB": 0.86, "highest_filled_orbital": {"eV": 1.75, "percent_on_the_guest": 63}, "lowest_empty_orbital": {"eV": 5.65, "percent_on_the_guest": 56}}, "+1": {"is_settled": false, "nearest_atoms_Å": {"O": [2.08, 2.08, 2.08, 2.15, 2.15, 2.15]}, "guest_off_its_site_Å": 0.33, "largest_move_of_a_host_atom_Å": 0.11, "the_cell's_moment_μB": 0, "highest_filled_orbital": {"eV": 2.08, "percent_on_the_guest": 64}, "lowest_empty_orbital": {"eV": 6.13, "percent_on_the_guest": 3}}, "-1": {"is_settled": false, "nearest_atoms_Å": {"O": [2.07, 2.12, 2.16, 2.38], "Nb": [2.39]}, "guest_off_its_site_Å": 1.57, "largest_move_of_a_host_atom_Å": 0.63, "the_cell's_moment_μB": 0, "highest_filled_orbital": {"eV": 3.15, "percent_on_the_guest": 48}, "lowest_empty_orbital": {"eV": 6.07, "percent_on_the_guest": 2}}}}}, "structure": {"host": {"relaxed_in": "r²SCAN", "relaxed_by": "our DFT code", "cell": {"a": 5.138, "c": 13.884}, "sites": [["Li", "6a", 0, 0, 0], ["Nb", "6a", 0, 0, 0.2181], ["O", "18b", 0.0448, 0.3435, 0.2812]], "starting_structure": "a measured one from the Crystallography Open Database"}, "defect_in_r²SCAN": {"supercell_vectors_Å": [[-5.138, -8.899, 0.0], [-10.275, 0.0, 0.0], [-5.138, -2.966, -9.256]], "the_16_nearest_atoms_from_the_guest_by_charge_Å": {"+7": [["O", -0.78, 1.36, -0.86], ["O", 1.56, 0.0, -0.87], ["O", -0.79, -1.35, -0.86], ["O", 0.6, -1.33, 1.29], ["O", 0.86, 1.19, 1.28], ["O", -1.46, 0.16, 1.29], ["Nb", 0.0, 0.01, 3.02], ["Nb", -0.02, -3.2, 0.52], ["Nb", 2.77, 1.6, 0.51], ["Nb", -2.76, 1.61, 0.52], ["O", 1.52, -2.76, -0.84], ["O", 1.63, 2.71, -0.85], ["O", -3.16, 0.07, -0.85], ["O", -1.68, -0.19, -3.18], ["O", 1.0, -1.36, -3.19], ["O", 0.67, 1.56, -3.18]], "+6": [["O", -0.78, -1.33, -0.86], ["O", -0.79, 1.43, -0.84], ["O", 1.63, 0.03, -0.86], ["O", 0.87, 1.18, 1.29], ["O", -1.45, 0.15, 1.31], ["O", 0.65, -1.37, 1.32], ["Nb", 0.01, -0.01, 3.01], ["Nb", -2.72, 1.61, 0.51], ["Nb", 0.01, -3.17, 0.56], ["Nb", 2.77, 1.56, 0.5], ["O", -3.17, 0.07, -0.87], ["O", 1.52, -2.8, -0.87], ["O", 1.66, 2.74, -0.85], ["O", 1.01, -1.36, -3.19], ["O", -1.67, -0.2, -3.19], ["O", 0.68, 1.57, -3.22]], "+5": [["O", -0.78, 1.43, -0.85], ["O", -0.78, -1.43, -0.85], ["O", 1.7, 0.01, -0.88], ["O", 0.87, 1.18, 1.31], ["O", -1.49, 0.12, 1.33], ["O", 0.66, -1.36, 1.32], ["Nb", 0.01, -0.02, 3.0], ["Nb", -2.69, 1.58, 0.54], ["Nb", 0.0, -3.15, 0.54], ["Nb", 2.77, 1.52, 0.5], ["O", -3.18, 0.07, -0.88], ["O", 1.69, 2.75, -0.87], ["O", 1.56, -2.84, -0.87], ["O", -1.66, -0.21, -3.2], ["Nb", 2.63, -1.64, -1.86], ["Nb", -2.74, -1.46, -1.89]], "+4": [["O", 1.71, 0.01, -0.89], ["O", -0.87, 1.47, -0.89], ["O", -0.85, -1.49, -0.89], ["O", 0.86, 1.24, 1.3], ["O", 0.65, -1.37, 1.3], ["O", -1.51, 0.12, 1.31], ["Nb", 0.0, 0.0, 2.97], ["Nb", -2.68, 1.6, 0.5], ["Nb", -0.04, -3.12, 0.5], ["Nb", 2.73, 1.53, 0.49], ["O", 1.68, 2.76, -0.9], ["O", 1.54, -2.84, -0.91], ["O", -3.23, 0.08, -0.91], ["Nb", -2.69, -1.45, -1.87], ["Nb", 2.6, -1.61, -1.87], ["Nb", 0.09, 3.06, -1.87]], "+3": [["O", -0.86, -1.54, -0.9], ["O", -0.89, 1.53, -0.91], ["O", 0.88, 1.27, 1.27], ["O", 1.79, 0.01, -0.92], ["O", -1.56, 0.11, 1.3], ["O", 0.69, -1.42, 1.29], ["Nb", 0.0, -0.01, 2.9], ["Nb", -2.67, 1.59, 0.45], ["Nb", -0.02, -3.13, 0.46], ["Nb", 2.74, 1.52, 0.44], ["O", -3.23, 0.08, -0.96], ["O", 1.7, 2.77, -0.95], ["O", 1.56, -2.86, -0.96], ["Nb", 2.59, -1.55, -1.86], ["Nb", -2.64, -1.46, -1.88], ["Nb", 0.07, 3.02, -1.87]], "+2": [["O", -0.86, -1.53, -1.0], ["O", 1.8, 0.05, -0.94], ["O", -1.54, 0.1, 1.33], ["O", 0.89, 1.34, 1.25], ["O", 0.78, -1.38, 1.36], ["O", -0.91, 1.6, -1.02], ["Nb", 0.06, 0.04, 2.86], ["Nb", 0.03, -2.95, 0.43], ["Nb", -2.55, 1.57, 0.4], ["Nb", 2.71, 1.57, 0.41], ["O", 1.57, -2.79, -1.02], ["O", -3.21, 0.12, -1.02], ["O", 1.72, 2.82, -1.0], ["Nb", 2.62, -1.47, -1.9], ["Nb", -2.62, -1.43, -1.94], ["Nb", 0.08, 3.06, -1.9]], "+1": [["O", 0.83, 1.4, 1.32], ["O", -1.61, -0.01, 1.33], ["O", -0.89, -1.57, -1.06], ["O", 0.81, -1.41, 1.32], ["O", -0.91, 1.55, -1.08], ["O", 1.81, 0.01, -1.06], ["Nb", 0.01, -0.01, 2.8], ["Nb", -2.48, 1.45, 0.33], ["Nb", 0.01, -2.92, 0.34], ["Nb", 2.54, 1.45, 0.34], ["O", -3.23, 0.07, -1.1], ["O", 1.69, 2.76, -1.09], ["O", 1.56, -2.84, -1.1], ["Nb", -2.62, -1.49, -2.0], ["Nb", 2.61, -1.53, -1.99], ["Nb", 0.05, 3.03, -2.01]], "-1": [["O", 1.81, -0.01, 0.92], ["O", 0.76, 1.38, -1.36], ["O", -0.94, -1.7, 0.91], ["O", -1.71, -0.23, -1.3], ["O", -1.28, 1.63, 0.98], ["Nb", 0.04, -0.33, -2.41], ["Nb", -0.04, 2.78, -0.02], ["Nb", 2.28, -1.61, -0.16], ["O", 1.05, -1.92, -1.82], ["Li", 2.62, 1.38, -0.68], ["Nb", -2.69, -1.56, 0.02], ["Li", -2.7, 1.41, -0.67], ["O", 1.58, 2.7, 0.95], ["Li", -0.09, -3.21, -0.76], ["O", 1.42, -2.98, 0.84], ["O", -3.39, -0.07, 0.94]]}}}, "notes": {"on all the methods": ["Charges from +7 to −1 were calculated, in a supercell of 80 atoms whose images lie 10.3 Å apart. There, at one mean-value k-point, away from Γ, VASP relaxed 127 defect structures with PBEsol, and then, with r²SCAN, the best at each charge that the defect held. A relaxation stops, often at its first step in the second functional, once it is predicted to gain under 4 meV more in the first or 8 meV in the second (16 after its first step), and that gain is counted. One that runs out of steps may have up to 50 meV left. The size correction (after Kumagai and Oba) uses a static permittivity of 24 to 40 by axis. Of the structures in PBEsol, 68 began from random distortions, at charges of +7, +6, +5, +4, +3, +2, +1, 0 and −1, and eleven of these came to no usable end. Where PBEsol left other forms near the best there, the lowest few were relaxed in r²SCAN too. Last, three in PBEsol began from the best structure of a nearby charge. That stage found no clearly lower state that is counted.", "With r²SCAN, VASP also ran the states that are stable or nearly so in a larger supercell, of 190 atoms whose images lie 13.7 Å apart, but not every run there finished and came to rest. So they all keep the first cell's energies.", "Only the nearest neighbours are listed, so longer bonds may be left out.", "Every value leaves out spin–orbit coupling, which in r²SCAN narrows the host's gap by 0.04 eV (1%).", "The host was relaxed with its symmetry kept. On a coarser k-mesh that both codes took, VASP's gap with the supercell's PAW files differs from our DFT code's in HSE06 by −0.108 eV (−2.2%), and in DD-RSH-CAM by −0.125 eV (−2.1%). The conduction-band bottom is set by our DFT code's gap, so depths below it from VASP's cells would change by as much against VASP's own.", "DD-RSH-CAM's share of exact exchange comes from the electronic permittivity in r²SCAN, and wasn't made self-consistent. Fitted to the screening in the random-phase approximation on r²SCAN's bands, its inverse range is 1.40 Å⁻¹.", "The search can still miss a lower structure. In 91 settled defects of a random sample, twelve further random starting structures at each charge that they held lowered the least energy at some Fermi level by over 0.1 eV in 11, in r²SCAN's first supercell. The median of those falls was 0.4 eV (17% of the gap), and the largest 1.9 eV. Counting unstable charges too, 27 of 424 states fell by over 0.1 eV. This record's values include no such further random structures.", "To scale any error here, 0.1 eV is 2% of this crystal's gap in HSE06. The tests and other runs of ours that the methods' notes cite mostly used earlier builds of the programs."], "on r²SCAN": ["Aligned by the mean electrostatic potential, HSE06's valence-band top lies 0.71 eV below r²SCAN's, and its conduction-band bottom 0.38 eV above r²SCAN's, whose gap is 3.94 eV with the supercell's settings. Unless it is said below, a deep level stays put while those edges move, so its depth changes by that edge's shift.", "The level (+1/−1) is where those two charges cross, but the charge 0 may be stable between them, since the search for a trapped electron found, as its lowest, one that has at most a quarter of its orbital on any one atom, and whose depth this method can't give. Such a carrier can still be a small polaron that one atom shares with its neighbours. By r²SCAN or r²SCAN+rVV10, with the self-interaction taken out, most that we examined had over two thirds of their orbital on seven atoms. The charge of −1 may not be stable at all, since the state at a charge of 0 may lie lower.", "At a charge of +1, it has 6 O at 2.10 Å, where Li had 6 O at 2.05 to 2.24 Å, and lies 0.3 Å off the site. At a charge of +2, with one unpaired electron and 80% of the atoms' spin on one Ru, it has 6 O at 2.02 to 2.10 Å, where Li had 6 O at 2.05 to 2.24 Å, and lies 0.3 Å off the site. At a charge of +4, with three unpaired electrons and 72% of the atoms' spin on one Ru, it has 6 O at 1.93 to 2.00 Å, where Li had 6 O at 2.05 to 2.24 Å.", "Of that relaxation, 0.40 eV is the correction for the cell's size, mostly for the ions' polarisation beyond it. The motion and its forces are only those within the cell. By the forces that set off that motion, the phonons' mean energy is 66 meV, and so the Huang–Rhys factor is 14. That makes the band 0.58 eV wide at half its height in the cold, and 0.63 eV at 300 K. The two states' parabolas cross 0.84 eV up, which is the classical barrier to capture without light. Any error in HSE06's gap passes into these energies. Stiff modes rule the phonons' mean energy, so the Huang–Rhys factor is a lower bound. This isn't the light of a transition within Ru's own d or f shells, which wasn't calculated. The hole is taken from its band's edge, though by this method it first traps itself in this crystal, by 0.74 eV, which would lower the zero-phonon line by as much. In our tests of an earlier version of this method in GaN, emission peaks were 0.15 to 0.9 eV too low, or 4 to 26% of its gap.", "Where Ru has a partly filled d or f shell, its levels are less sure, since r²SCAN misplaces such a shell. At a charge of +7 the correction for the cell's size is 3.3 eV. It takes the charge as a point, and hasn't been tested here at so high a charge, so what rests on that state is less sure than usual.", "These further numbers aren't settled. A state at a charge of 0 isn't counted, since a carrier might trap itself more deeply. If it is counted, then by r²SCAN's own states, at +7, +6, +5, +4, +3, +2, +1, 0 and −1, the metastable (+1/0) lies 0.41 eV below the conduction-band bottom. A carrier in a wide orbital is counted from its band edge there, and moves with it from r²SCAN to HSE06. The energy of an electron in a wide orbital depends on the cell. At its one k-point, the perfect crystal's lowest empty level lies 0.00 eV above the conduction-band bottom. At a charge of 0 the search for a trapped electron found one that is bound by 0.58 eV, but only 24% of it lies on its leading atom. The distortion that traps the electron costs 0.47 eV, so that its light would peak at 3.97 eV.", "O₂ is taken as no richer than at 1000 K and 1 bar, and all else is at 0 K. With the Fermi level less than 2.65 eV above the valence-band top its energy is below zero, so it would form until it had pushed the Fermi level back.", "The size correction reaches 3.3 eV, so the energy at a charge of +7, +6, +5 and +4 is less sure. The level (+7/+6) lies inside r²SCAN's own valence band, and would leave the gap if it moved with that edge to HSE06's. By this method, the last hole at a charge of +7 and +6 is bound hardly more deeply, if at all, than one that traps itself in the perfect crystal, which gains 0.74 eV with its self-interaction avoided. So it may belong or pass to the host, and those charges may not be stable. The charges +6 and +5 are stable by 0.08 eV at most, which is within this method's error, so they may not all be stable. Its structure at a charge of +7, +6 and +5 isn't described here, and may differ by bonds that are broken or made. In such a compound of Nb, HSE06's gap may be too wide as well as too narrow, and the levels' depths err with it. The edges' error also passes into the formation energies of charged states, and of those with a shallow or localised carrier.", "The chemical potentials rest on energies at 0 K in r²SCAN, by our DFT code, of the elements, the host and any competing phases, each relaxed within its symmetry and searched for lower magnetic states in small cells. Those phases were picked from lists of known and predicted crystals by earlier calculations and learned potentials' estimates, so one may have been missed. Unmeasured cells that seem to be only the host with a little of the guest weren't counted.", "No charge more positive than +7 was calculated, though it may reach one, so a level may be missing, and the formation energy too high."], "on HSE06": ["Our DFT code then relaxed the perfect cell and twelve of the defect's structures in HSE06, on the same lattice. The perfect cell's atoms moved by up to 0.06 Å, which gained 0.96 eV, and the defect's structures were given the same moves beforehand. The valence-band top and the gap of 5.13 eV are HSE06's by our DFT code for the crystal's own cell, whose atoms were relaxed likewise, but on a k-mesh and with its symmetry kept. That widened the gap by 0.10 eV.", "At each structure's end our DFT code searched for a lower electronic state, with the net spin free. The atoms were held in that search, so it can miss a state that is lower only once they have moved. For the states that count it found none more than 0.03 eV lower.", "At a charge of +7 the defect was also relaxed from the structure and spin that it has in DD-RSH-CAM, which gave the state that counts, whose gain on relaxing is from there. At a charge of +6 the defect was also relaxed from the structure and spin that it has in DD-RSH-CAM, which gave no clearly lower state that it holds tightly. At a charge of +5 the defect was also relaxed from the structure and spin that it has in DD-RSH-CAM, which gave no clearly lower state that it holds tightly.", "Such a carrier can still be a small polaron that one atom shares with its neighbours. By r²SCAN or r²SCAN+rVV10, with the self-interaction taken out, most that we examined had over two thirds of their orbital on seven atoms. Whatever that state's energy, the charges +1 and −1 cross 4.72 eV above the valence-band top and 0.41 eV below the conduction-band bottom, so the donor level is at least that deep. The charge of −1 may not be stable at all, since the state at a charge of 0 may lie lower.", "At a charge of +1, it has 6 O at 2.08 to 2.13 Å, where Li had 6 O at 2.09 to 2.26 Å, and lies 0.3 Å off the site. At a charge of +2, with one unpaired electron and 80% of the atoms' spin on one Ru, it has 6 O at 2.00 to 2.12 Å, where Li had 6 O at 2.09 to 2.26 Å, and lies 0.3 Å off the site. At a charge of +3, with two unpaired electrons and 76% of the atoms' spin on one Ru, it has 6 O at 1.94 to 2.06 Å, where Li had 6 O at 2.09 to 2.26 Å. At a charge of +4, with three unpaired electrons and 68% of the atoms' spin on one Ru, it has 6 O at 1.92 to 1.98 Å, where Li had 6 O at 2.09 to 2.26 Å.", "The defect's own relaxation in HSE06 gained 0.56 eV at +7, 0.38 eV at +6, 0.30 eV at +5, 0.17 eV at +4, 0.16 eV at +3, 0.07 eV at +2, 0.06 eV at +1 and 0.08 eV at −1.", "At a charge of +2 the defect can capture a hole from the valence-band top, which frees 2.62 eV. The atoms then move, by 1.8 amu^½ Å in mass-weighted distance, and give 1.02 eV to phonons, so the emission peaks at 1.60 eV. Of that relaxation, 0.42 eV is the correction for the cell's size, mostly for the ions' polarisation beyond it. The motion and its forces are only those within the cell. By the forces that set off that motion, the phonons' mean energy is 70 meV, and so the Huang–Rhys factor is 15. That makes the band 0.63 eV wide at half its height in the cold, and 0.67 eV at 300 K. The two states' parabolas cross 0.63 eV up, which is the classical barrier to capture without light. Any error in HSE06's gap passes into these energies. Stiff modes rule the phonons' mean energy, so the Huang–Rhys factor is a lower bound. This isn't the light of a transition within Ru's own d or f shells, which wasn't calculated. This hybrid's light, as it's calculated here, wasn't checked against measurement.", "Where Ru has a partly filled d or f shell, its levels are less sure, since its starting structures and spins come from semilocal functionals, and a hybrid too can misplace such a shell. That near the valence-band top, and at so high a charge, (+7/+6) may not lie in the gap at all, given the error of the correction for the cell's size. At a charge of +7 the correction for the cell's size is 1.8 eV. It takes the charge as a point, and hasn't been tested here at so high a charge, so what rests on that state is less sure than usual.", "These further numbers aren't settled. A state at a charge of 0 isn't counted, since a carrier is held only weakly or loosely, and a distortion that wasn't calculated might trap it. If it is counted, then by HSE06's own states, at +7, +6, +5, +4, +3, +2, +1, 0 and −1, (+1/0) lies 0.54 eV below the conduction-band bottom, and (0/−1) lies 0.29 eV below the conduction-band bottom.", "In the study in r²SCAN, the last hole at a charge of +7 and +6 is bound hardly more deeply, if at all, than one that traps itself in the perfect crystal, which gains 0.74 eV with its self-interaction avoided. So it may belong or pass to the host, and those charges may not be stable. In such a compound of Nb, HSE06's gap may be too wide as well as too narrow, and the levels' depths err with it.", "The search can miss holes that are trapped on separate anions, and the hybrid was given a further start for them only where its notes say so, on one choice of atoms. So a state with several holes may lie lower than any here, by some tenths of an eV or more, which would move or add levels on the valence band's side."], "on DD-RSH-CAM": ["Our DFT code then relaxed the perfect cell and twelve of the defect's structures in DD-RSH-CAM, on the same lattice. The perfect cell's atoms moved by up to 0.08 Å, which gained 1.75 eV, and the defect's structures were given the same moves beforehand. The valence-band top and the gap of 6.19 eV are DD-RSH-CAM's by our DFT code for the crystal's own cell, whose atoms were relaxed likewise, but on a k-mesh and with its symmetry kept. That widened the gap by 0.16 eV. DD-RSH-CAM's share of exact exchange falls from 100% at short range to 20% at long range, which is the inverse of the crystal's electronic permittivity, and is half way between at 0.3 Å. Where a band edge is made of d levels whose shell isn't full, DD-RSH-CAM's gap can be far too wide: by 1 to 3 eV in the monoxides from MnO to NiO (Liu et al., 2020, J. Phys.: Condens. Matter 32, 015502). In our tests it is 0.7 eV too wide in TiO₂, whose shell is empty, and in LiCoO₂, whose cobalt has no moment, it is 6.5 eV where HSE06 gives 4.2.", "At each structure's end our DFT code searched for a lower electronic state, with the net spin free. The atoms were held in that search, so it can miss a state that is lower only once they have moved. At a charge of +7 the state that counts is that search's, with opposed moments and no net spin, and lies 1.11 eV below the state with no net spin from which the search began, which is part of its gain on relaxing.", "At a charge of +7 the defect was also relaxed from the structure and spin that it has in HSE06, which gave no clearly lower state that it holds tightly. At a charge of +6 the defect was also relaxed from the structure and spin that it has in HSE06, which gave no clearly lower state that it holds tightly. At a charge of +5 the defect was also relaxed from the structure and spin that it has in HSE06, which gave the state that counts, whose gain on relaxing is from there.", "As the Fermi level rises through the gap, the defect's charge seems to go from +7 to +6, then +5, then +4, then +3, then +2, then +1, then −1. (+7/+6) lies 0.65 eV above the valence-band top and 5.55 eV below the conduction-band bottom. (+6/+5) lies 1.11 eV above the valence-band top and 5.08 eV below the conduction-band bottom. (+5/+4) lies 1.22 eV above the valence-band top and 4.97 eV below the conduction-band bottom. (+4/+3) lies 2.62 eV above the valence-band top and 3.57 eV below the conduction-band bottom. (+3/+2) lies 3.26 eV above the valence-band top and 2.94 eV below the conduction-band bottom. (+2/+1) lies 3.85 eV above the valence-band top and 2.34 eV below the conduction-band bottom. (+1/−1) isn't settled: at a charge of 0, the search for a trapped electron found, as its lowest, one that has at most a quarter of its orbital on any one atom, and whose depth this method can't give. Such a carrier can still be a small polaron that one atom shares with its neighbours. By r²SCAN or r²SCAN+rVV10, with the self-interaction taken out, most that we examined had over two thirds of their orbital on seven atoms. Whatever that state's energy, the charges +1 and −1 cross 5.59 eV above the valence-band top and 0.60 eV below the conduction-band bottom, so the donor level is at least that deep. The charge of −1 may not be stable at all, since the state at a charge of 0 may lie lower.", "That puts (+7/+6) 4.40 eV, (+6/+5) 4.28 eV, (+5/+4) 4.13 eV, (+4/+3) 2.74 eV, (+3/+2) 2.36 eV and (+2/+1) 2.10 eV below HSE06's conduction-band bottom.", "At a charge of +1, it has 6 O at 2.08 to 2.15 Å, where Li had 6 O at 2.10 to 2.27 Å, and lies 0.3 Å off the site. At a charge of +2, with one unpaired electron and 83% of the atoms' spin on one Ru, it has 6 O at 2.00 to 2.14 Å, where Li had 6 O at 2.10 to 2.27 Å, and lies 0.3 Å off the site. At a charge of +3, with two unpaired electrons and 80% of the atoms' spin on one Ru, it has 6 O at 1.93 to 2.06 Å, where Li had 6 O at 2.10 to 2.27 Å. At a charge of +4, with three unpaired electrons and 73% of the atoms' spin on one Ru, it has 6 O at 1.91 to 1.96 Å, where Li had 6 O at 2.10 to 2.27 Å.", "The defect's own relaxation in DD-RSH-CAM gained 2.16 eV at +7, 0.83 eV at +6, 0.33 eV at +5, 0.36 eV at +4, 0.28 eV at +3, 0.16 eV at +2, 0.15 eV at +1 and 0.17 eV at −1.", "At a charge of +2 the defect can capture a hole from the valence-band top, which frees 3.26 eV. The atoms then move, by 1.5 amu^½ Å in mass-weighted distance, and give 1.09 eV to phonons, so the emission peaks at 2.17 eV. Of that relaxation, 0.43 eV is the correction for the cell's size, mostly for the ions' polarisation beyond it. The motion and its forces are only those within the cell. By the forces that set off that motion, the phonons' mean energy is 75 meV, and so the Huang–Rhys factor is 15. That makes the band 0.67 eV wide at half its height in the cold, and 0.71 eV at 300 K. The two states' parabolas cross 1.1 eV up, which is the classical barrier to capture without light. Any error in DD-RSH-CAM's gap passes into these energies. Stiff modes rule the phonons' mean energy, so the Huang–Rhys factor is a lower bound. This isn't the light of a transition within Ru's own d or f shells, which wasn't calculated. This hybrid's light, as it's calculated here, wasn't checked against measurement.", "Where Ru has a partly filled d or f shell, its levels are less sure, since its starting structures and spins come from semilocal functionals, and a hybrid too can misplace such a shell. At a charge of +7 the correction for the cell's size is 2.1 eV. It takes the charge as a point, and hasn't been tested here at so high a charge, so what rests on that state is less sure than usual.", "These further numbers aren't settled. A state at a charge of 0 isn't counted, since a carrier is held only weakly or loosely, and a distortion that wasn't calculated might trap it. If it is counted, then by DD-RSH-CAM's own states, at +7, +6, +5, +4, +3, +2, +1, 0 and −1, (+1/0) lies 0.83 eV below the conduction-band bottom, and (0/−1) lies 0.37 eV below the conduction-band bottom.", "The charge +5 is stable by only 0.05 eV, which is within this method's error, so it may not be stable at all. In the study in r²SCAN, the last hole at a charge of +7 and +6 is bound hardly more deeply, if at all, than one that traps itself in the perfect crystal, which gains 0.74 eV with its self-interaction avoided. So it may belong or pass to the host, and those charges may not be stable.", "The search can miss holes that are trapped on separate anions, and the hybrid was given a further start for them only where its notes say so, on one choice of atoms. So a state with several holes may lie lower than any here, by some tenths of an eV or more, which would move or add levels on the valence band's side.", "No charge more positive than +7 was calculated, though it may reach one, so a level may be missing, and the formation energy too high."]}, "run_times": ["HSE06 single point, with a search for lower states, in our DFT code, 2 runs (80 atoms): 359 to 2,031 s each on 8 vCPUs (AMD EPYC, Intel Xeon).", "HSE06 relaxation, with a search for lower states, in our DFT code, 13 runs (80 atoms): 281 to 2,620 s each on 8 vCPUs (AMD EPYC, Intel Xeon).", "HSE06 band edges of the host in our DFT code (10 atoms): 14 s on 16 vCPUs (AMD EPYC).", "HSE06 relaxation of the host's own cell in our DFT code (10 atoms): 31 s on 8 vCPUs (AMD EPYC).", "HSE06 band edges of the host in our DFT code (10 atoms): 104 s on 8 vCPUs (Intel Xeon).", "DD-RSH-CAM single point, with a search for lower states, in our DFT code, 2 runs (80 atoms): 384 to 2,984 s each on 8 vCPUs (AMD EPYC, Intel Xeon).", "DD-RSH-CAM relaxation, with a search for lower states, in our DFT code, 13 runs (80 atoms): 386 to 12,891 s each on 8 vCPUs (AMD EPYC, Intel Xeon).", "DD-RSH-CAM band edges of the host in our DFT code (10 atoms): 30 s on 16 vCPUs (AMD EPYC).", "DD-RSH-CAM relaxation of the host's own cell in our DFT code (10 atoms): 57 s on 8 vCPUs (AMD EPYC).", "DD-RSH-CAM band edges of the host in our DFT code (10 atoms): 84 s on 8 vCPUs (Intel Xeon).", "HSE06 single point of a reference in our DFT code, 2 runs (1 to 2 atoms): 10 to 45 s each on 8 vCPUs (AMD EPYC).", "r²SCAN single point, with a search for lower states, in our DFT code, 9 runs (80 atoms): 29 to 319 s each on 8 vCPUs (AMD EPYC, Intel Xeon).", "r²SCAN single point of a reference in our DFT code, 2 runs (1 to 2 atoms): 3 to 10 s each on 8 vCPUs (AMD EPYC).", "G₀W₀ of the host in our DFT code (10 atoms): 11 s on 16 vCPUs (AMD EPYC).", "G₀W₀ of a doped supercell in our DFT code, 2 runs (80 atoms): 176 to 232 s each on 16 vCPUs (Intel Xeon)."]}